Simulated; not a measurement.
{"formula": "La2Pd6SbP", "space_group": "Pmmn", "property": "relaxed structure and formation energy", "method": {"name": "r²SCAN", "program": "dft", "known_error": "On compounds other than oxides and halides in our tests, it missed measured formation enthalpies by 0.06 eV per atom and volumes by 1.6% on average. Its competing phases and elements may have used any of our builds. Put on one zero, their energies agreed within 0.13 meV per atom in nine of ten, but about one magnetic run in fifty ended in another state."}, "notes": ["A learned potential took the relaxation's first steps, and DFT finished it. No distortion of lower symmetry was looked for, except any that an order of spins or orbitals brings, so the crystal may be unstable against one.", "The values with spin–orbit coupling rest on a further run, with no atom moved. All the others leave it out.", "The hull is built from a list of measured and predicted phases of these elements, in the same method. Most of those were relaxed by a learned potential and then loosely by DFT, which in a few left the potential's cell as it was.", "In our tests the cohesive energies of 22 transition metals missed by 0.4 eV per atom on average, and a compound carries its elements' errors in proportion.", "The states at the Fermi level are averaged over about 0.1 eV.", "A label such as Pd1 counts that element's sites, in the structure's order.", "Our list of phases has no other structure of this formula, so none was compared."], "values": {"formation_energy_eV_per_atom": -0.868, "energy_above_hull_meV_per_atom": 68, "cohesive_energy_eV_per_atom": 4.71, "band_gap_eV": 0.0, "states_at_fermi_level_per_eV_per_atom": 0.38, "unenhanced_sommerfeld_coefficient_mJ_per_K2_per_mol_of_atoms": 0.89, "density_g_per_cm3": 8.58, "volume_Å3_per_atom": 20.68, "magnetic_order": "none", "formation_energy_with_spin_orbit_eV_per_atom": -0.864, "band_gap_with_spin_orbit_eV": 0.0, "states_at_fermi_level_with_spin_orbit_per_eV_per_atom": 0.38, "dimensions_of_bonding": 3, "is_polar": false, "nearest_neighbours_Å": {"Pd–P": 2.34, "Pd–Sb": 2.6, "La–Pd": 3.05}, "neighbours": {"La": "11 Pd at 3.05 to 3.50 Å and 2 Sb at 3.56 Å", "Pd1": "1 P at 2.41 Å, 1 Sb at 2.67 Å, 4 Pd (2 at 2.77 and 2 at 2.80 Å) and 3 La (2 at 3.05 and 1 at 3.14 Å)", "Pd2": "1 P at 2.38 Å, 1 Sb at 2.75 Å, 6 Pd (1 at 2.76, 2 at 2.77 and 3 at 2.80 Å) and 4 La (2 at 3.42 and 2 at 3.43 Å)", "Pd3": "1 P at 2.34 Å, 1 Sb at 2.60 Å, 2 Pd at 2.70 and 2.86 Å and 4 La (2 at 3.11 and 2 at 3.50 Å)", "Sb": "6 Pd (2 at 2.60, 2 at 2.67 and 2 at 2.75 Å) and 4 La at 3.56 Å", "P": "6 Pd (2 at 2.34, 2 at 2.38 and 2 at 2.41 Å)"}, "lowest_mixture_of_other_formulas": [{"formula": "LaPd4Sb", "space_group": "Cmmm", "share_of_atoms": 0.6, "formation_energy_eV_per_atom": -0.788, "structure_is_by_analogy": true}, {"formula": "LaPd3P", "space_group": "Aea2", "share_of_atoms": 0.25, "formation_energy_eV_per_atom": -0.986, "structure_is_by_analogy": true}, {"formula": "LaPdP", "space_group": "P6_3/mmc", "share_of_atoms": 0.15, "formation_energy_eV_per_atom": -1.442, "structure_is_from": "the Materials Project"}], "energy_above_that_mixture_meV_per_atom": 68}, "structure": {"origin_choice": 2, "cell": {"a": 5.553, "b": 8.896, "c": 8.375}, "sites": [["La", "4e", 0.25, 0.5011, 0.2375], ["Pd", "4e", 0.25, 0.5029, 0.6121], ["Pd", "4f", 0.0017, 0.25, 0.5006], ["Pd", "4f", 0.5073, 0.25, 0.0436], ["Sb", "2a", 0.25, 0.25, 0.7842], ["P", "2b", 0.25, 0.75, 0.7287]], "relaxed_in": "r²SCAN", "before_relaxation": {"source": "a calculated one from the Alexandria database", "space_group": "Pmmn", "origin_choice": 2, "cell": {"a": 5.596, "b": 8.952, "c": 8.403}, "sites": [["La", "4e", 0.25, 0.5018, 0.2387], ["Pd", "4e", 0.25, 0.5031, 0.6135], ["Pd", "4f", 0.0017, 0.25, 0.5006], ["Pd", "4f", 0.5066, 0.25, 0.0432], ["Sb", "2a", 0.25, 0.25, 0.7839], ["P", "2b", 0.25, 0.75, 0.7298]]}}, "notes_on_the_results": {"notes": ["The formation energy is relative to double hcp La, fcc Pd (ferromagnetic in r²SCAN, unlike the real metal; the moments lower that metal by about 10 meV per Pd atom), rhombohedral Sb and black P (measured enthalpies usually start from red P or else from white P, which lies higher).", "No lower state came from starting with parallel spins."]}, "run_times": {"relaxation_and_ground_state": ["The learned potential PET-MAD, first guess at the structure, which DFT may not use (20 atoms): 12 s on 4 vCPUs (AMD EPYC).", "r²SCAN single point, 2 runs (20 atoms): 44 s (90 k-points, light settings) and 53 s (24 k-points, spin-polarised) on 4 vCPUs (Intel Xeon).", "r²SCAN single point, 3 runs (20 atoms): from 20 s (90 k-points, spin-polarised, light settings) to 49 s (224 k-points) on 16 vCPUs (Intel Xeon), summing to 97 s.", "r²SCAN relaxation (20 atoms, 90 k-points, 6 steps): 35 s on 16 vCPUs (Intel Xeon).", "r²SCAN single point with band energies (20 atoms, 120 k-points, bands at 125 k-points): 49 s on 16 vCPUs (Intel Xeon).", "r²SCAN single point with density of states (20 atoms, 54 k-points, 432-point k-mesh for the density of states): 41 s on 16 vCPUs (Intel Xeon).", "r²SCAN+SOC single point with density of states (20 atoms, 54 k-points, 432-point k-mesh for the density of states): 1.7 min on 16 vCPUs (Intel Xeon).", "Together these used 93 vCPU-minutes."]}}